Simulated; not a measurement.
{"series": "Guests making the same hops into vacancies of amorphous Ta₅₀Si₂₀N₃₀, in which only the guest changes", "guest": "Zr", "host": "amorphous Ta₅₀Si₂₀N₃₀", "what": "One Zr atom on a site of Ta, hopping into a vacancy of that site's element beside it. A real glass needn't diffuse by vacancies, which can close up, above all when it's warm.", "method": "Plane-wave PAW DFT in our DFT code, in neutral cells at the host's own lattice, with a Gaussian smearing of 0.1 eV and no vibrational terms. r²SCAN relaxed the atoms to about 0.025 eV/Å, and ran climbing-image elastic bands to 0.06, at the one k-point (¼, ¼, ¼) and without the program's default test that a top has only one unstable direction. Its energies are single points with a search for lower electronic states, on a shifted 2×2×2 mesh, with a smooth cutoff centred on 510 eV, and are extrapolated to no smearing. PBEsol and RPBE have the same structures, scaled to the host's volume in that functional, with no relaxation or search of their own, so a very low barrier can come out negative. They start from r²SCAN's state, or for a foreign guest from V to Ni afresh, with a moment on it.", "search": "The learned potential PET-MAD-S 1.6 tried 24 random vacancies, each with up to three of its nearest like atoms. 23 stayed open at both ends of a hop with a barrier, and each took its easiest such hop. r²SCAN ran 12 of them for the host's own atom, and these are among those that it confirmed. So they aren't a fair sample of all its sites, and probably favour that atom over a guest. A guest starts from that atom's band. The potential also relaxed three bowed paths for it, and r²SCAN ran the lowest that went another way, if that was about as low. Other neighbours' hops, and the vacancy's way back round the guest, weren't tried.", "definitions": "The substitution energy is that of exchanging a host atom for the guest, with both elements as reservoirs. It and the binding count from any lower state to which the host relaxed once its atom was put back (host_settled_by_eV). A vacancy's formation energy is against its own element too. The binding is positive where the guest makes the vacancy cheaper to form. The barrier is the path's top over its start. The activation over the host's own atom is the guest's barrier, less that atom's on the same hop and less the binding. An element's reference is its crystal, relaxed in each functional: hexagonal close-packed Zr; body-centred cubic Ta. A rate is (kT/h) exp(−barrier/kT), with that prefactor assumed, for a guest that is already at the start. It ignores the hop back, and so is no rate of diffusion. Neighbours lie within 0.45 Å of the sum of the two covalent radii. Charges and volumes are Bader's, and are null where the program warned of unstable basins at or beside the guest, and for Be, whose charges proved erratic. Moments are Hirshfeld's, and in a host that is otherwise no magnet a small one on the cell alone may be an artefact. atoms_near lists those within 3.6 Å of the guest, by their x, y and z from it in Å. band is at the one k-point, and gives each image's distance of the guest from its start in Å, and its energy in eV. Of the other bands, an unfinished one was usually stopped as too high, so its top is no saddle, and one to no well ends under 0.05 eV below its top. band's_warnings are the program's own codes. estimated_change_at_a_relaxed_volume_eV comes from the pressures and the bulk modulus, and isn't included in any value.", "lab_check": "This sort of host hasn't been checked. In metallic glasses, changes between guests in the main method's mean activation over the host's own atom missed those in measured activation energies of diffusion by 105% of their size.", "known_errors": "Sites differ, and one guest's barriers in one host scatter by a median 60% of their mean. A missed path leaves a barrier too high. Twice as many bowed paths from another seed moved 48 barriers by a mean of 0.000 eV (0.0% of their mean size). Going from the one k-point to the mesh moved 1309 barriers of voids and vacancies by a mean of 0.05 eV (5% of their mean size), and a 3×3×3 mesh then moved 16 voids' barriers by a mean of 0.02 eV (1% of their mean size). VASP's r²SCAN, on the same structures, differed from 23 barriers by a mean of 0.005 eV (0.5% of their mean size). The test of a top's order left 13 voids' barriers unchanged, 12 of them in metallic glasses. Three more, in trial cells of nitrides, gave no comparison, as the repeat found a lower start. No larger cell was tried.", "the_host": {"cells": "3 periodic cells with no surface, chosen from four or five for a low energy and no strong Bragg peak, though so small a cell can be partly ordered or demixed. Learned potentials quenched them from the melt (NEP89, under 1 GPa, at about 9, 30 and 100 K/ps), with springs to keep hot anions from pairing. The learned PET-MAD-S 1.6 annealed each briefly and kept whichever of 750 or more local disturbances, swaps of unlike atoms among them, lowered it, and r²SCAN relaxed it to about zero stress. Such a glass can still settle further, and a deposited film can be more porous, less pure or crystalline.", "atoms_in_a_cell": {"N": 33, "Si": 22, "Ta": 55}, "in_r²SCAN_without_spin": {"density_g_cm3": 12.28, "one_cell's_rough_bulk_modulus_GPa": 220, "states_at_the_Fermi_level_per_eV_and_atom": 0.37, "mean_Bader_charges_e": {"N": -1.72, "Si": -0.85, "Ta": 1.37}}}, "over_the_hops": {"on_Ta_sites": {"substitution_energy_eV": {"count": 4, "mean": {"r²SCAN": -0.84, "PBEsol": -0.82, "RPBE": -0.8}, "r²SCAN's_range": [-1.16, -0.64], "r²SCAN's_standard_error": 0.11, "methods'_agreement_beyond_0.05_eV": {"on_each_member's_sign": {"agree": 4, "disagree": 0}, "on_each_pair's_order": {"agree": 5, "disagree": 0, "too_close_to_tell": 1}}}, "binding_to_the_vacancy_eV": {"count": 3, "mean": {"r²SCAN": 0.32, "PBEsol": 0.28, "RPBE": 0.28}, "r²SCAN's_range": [0.2, 0.46], "r²SCAN's_standard_error": 0.08, "methods'_agreement_beyond_0.05_eV": {"on_each_member's_sign": {"agree": 3, "disagree": 0}, "on_each_pair's_order": {"agree": 3, "disagree": 0}}}, "barrier_eV": {"count": 4, "mean": {"PBEsol": 1.28, "RPBE": 1.26}, "r²SCAN's_range": [0.88, 1.79], "r²SCAN's_standard_error": 0.22, "methods'_agreement_beyond_0.05_eV": {"on_each_member's_sign": {"agree": 4, "disagree": 0}, "on_each_pair's_order": {"agree": 5, "disagree": 0, "too_close_to_tell": 1}}}, "activation_over_the_host's_own_atom_eV": {"count": 3, "mean": {"r²SCAN": -0.85, "PBEsol": -0.75, "RPBE": -0.72}, "r²SCAN's_range": [-0.99, -0.58], "r²SCAN's_standard_error": 0.13, "methods'_agreement_beyond_0.05_eV": {"on_each_member's_sign": {"agree": 3, "disagree": 0}, "on_each_pair's_order": {"agree": 2, "disagree": 0, "too_close_to_tell": 1}}}}}, "hops": [{"hop": 1, "cell": 1, "between_sites_of": "Ta", "barrier_eV": {"r²SCAN": 1.13, "PBEsol": 0.98, "RPBE": 1.0}, "end_over_start_eV": {"r²SCAN": -0.1, "PBEsol": -0.18, "RPBE": -0.09}, "substitution_energy_eV": {"r²SCAN": -0.64, "PBEsol": -0.62, "RPBE": -0.61}, "binding_to_the_vacancy_eV": {"r²SCAN": 0.29, "PBEsol": 0.3, "RPBE": 0.28}, "activation_over_the_host's_own_atom_eV": {"r²SCAN": -0.99, "PBEsol": -0.97, "RPBE": -0.89}, "barrier_of_the_host's_own_atom_eV": {"r²SCAN": 1.83, "PBEsol": 1.65, "RPBE": 1.61}, "vacancy's_formation_energy_with_no_guest_eV": {"r²SCAN": 1.97, "PBEsol": 2.22, "RPBE": 1.62}, "log10_of_the_hop's_rate_per_s": {"100 °C": {"r²SCAN": -2.4, "PBEsol": -0.4, "RPBE": -0.6, "spread": 2.0}, "400 °C": {"r²SCAN": 4.7, "PBEsol": 5.8, "RPBE": 5.6, "spread": 1.1}}, "in_r²SCAN": {"with_no_vacancy": {"distance_from_the_site_Å": 0.0, "neighbours": {"N": {"count": 2, "shortest_Å": 2.15, "mean_Å": 2.19}, "Si": {"count": 3, "shortest_Å": 2.64, "mean_Å": 2.74}, "Ta": {"count": 9, "shortest_Å": 2.94, "mean_Å": 3.25}}, "charge_e": 1.53, "volume_Å³": 13.3, "moment_μB": 0.0}, "at_the_start": {"neighbours": {"N": {"count": 2, "shortest_Å": 2.09, "mean_Å": 2.16}, "Si": {"count": 3, "shortest_Å": 2.76, "mean_Å": 2.79}, "Ta": {"count": 8, "shortest_Å": 3.01, "mean_Å": 3.3}}, "charge_e": 1.63, "volume_Å³": 14.4, "moment_μB": 0.0}, "at_the_top": {"neighbours": {"N": {"count": 1, "shortest_Å": 2.08, "mean_Å": 2.08}, "Si": {"count": 2, "shortest_Å": 2.71, "mean_Å": 2.89}, "Ta": {"count": 8, "shortest_Å": 2.92, "mean_Å": 3.33}}, "charge_e": 1.58, "volume_Å³": 15.6, "moment_μB": 0.0, "atoms_near": "N -1.49 1.44 -0.12; Si -1.74 -1.40 1.54; Ta 0.89 -2.69 0.68; N -2.51 -1.05 -1.30; Si 2.75 -0.80 1.08; N 1.54 2.07 1.78; Ta 2.53 -0.84 -1.65; Ta -0.53 3.00 -1.10; Ta 2.83 1.67 0.23; Si 0.43 -0.43 -3.26; Ta -3.29 0.34 0.03; Si -0.28 -0.43 3.31; Ta -1.72 -2.87 -0.78; Ta -2.02 2.33 1.70"}, "moving_most_across_the_top": "the guest", "at_the_end": {"neighbours": {"N": {"count": 2, "shortest_Å": 2.11, "mean_Å": 2.17}, "Si": {"count": 3, "shortest_Å": 2.74, "mean_Å": 2.87}, "Ta": {"count": 8, "shortest_Å": 3.03, "mean_Å": 3.17}}, "charge_e": 1.67, "volume_Å³": 13.9, "moment_μB": 0.0}, "jump_Å": 2.21, "neighbours_left_behind": 7, "other_atoms_that_moved_over_1_Å": [], "band": [[0.0, 0.0], [0.2, 0.12], [0.7, 0.74], [1.1, 1.13], [0.76], [2.0, 0.02], [2.2, -0.16]], "moved_with_spin": false, "rise_in_the_cell's_pressure_from_start_to_top_GPa": -0.08, "estimated_change_at_a_relaxed_volume_eV": {"barrier": 0.0}}}, {"hop": 2, "cell": 1, "between_sites_of": "Ta", "barrier_eV": {"r²SCAN": 1.79, "PBEsol": 1.89, "RPBE": 1.67}, "end_over_start_eV": {"r²SCAN": 0.67, "PBEsol": 0.64, "RPBE": 0.58}, "substitution_energy_eV": {"r²SCAN": -1.16, "PBEsol": -1.17, "RPBE": -1.1}, "binding_to_the_vacancy_eV": {"r²SCAN": 0.2, "PBEsol": 0.15, "RPBE": 0.17}, "activation_over_the_host's_own_atom_eV": {"r²SCAN": -0.58, "PBEsol": -0.44, "RPBE": -0.45}, "barrier_of_the_host's_own_atom_eV": {"r²SCAN": 2.17, "PBEsol": 2.18, "RPBE": 1.96}, "vacancy's_formation_energy_with_no_guest_eV": {"r²SCAN": 1.05, "PBEsol": 1.35, "RPBE": 0.87}, "log10_of_the_hop's_rate_per_s": {"100 °C": {"r²SCAN": -11.3, "PBEsol": -12.7, "RPBE": -9.6, "spread": 3.1}, "400 °C": {"r²SCAN": -0.2, "PBEsol": -1.0, "RPBE": 0.7, "spread": 1.7}}, "in_r²SCAN": {"with_no_vacancy": {"distance_from_the_site_Å": 0.2, "neighbours": {"N": {"count": 3, "shortest_Å": 2.25, "mean_Å": 2.48}, "Si": {"count": 4, "shortest_Å": 2.76, "mean_Å": 2.83}, "Ta": {"count": 10, "shortest_Å": 3.08, "mean_Å": 3.32}}, "charge_e": 1.58, "volume_Å³": 13.6, "moment_μB": 0.0}, "at_the_start": {"neighbours": {"N": {"count": 2, "shortest_Å": 2.28, "mean_Å": 2.29}, "Si": {"count": 4, "shortest_Å": 2.77, "mean_Å": 2.84}, "Ta": {"count": 9, "shortest_Å": 3.17, "mean_Å": 3.36}}, "charge_e": 1.65, "volume_Å³": 14.1, "moment_μB": 0.0, "atoms_near": "N 0.81 -1.29 1.70; N -0.79 1.76 -1.24; Si -0.96 1.44 2.17; Si -2.46 -0.82 1.06; Si -1.51 -2.32 -0.71; N 1.67 -2.15 -1.09; Si 2.74 1.05 0.29; Ta 1.65 0.48 2.67; Ta -0.29 0.81 -3.06; Ta 2.75 -1.49 0.78; Ta 1.12 2.81 -1.23; Ta 0.24 -2.07 -2.61; Ta 2.60 -0.53 -2.10; N 1.85 1.35 -2.57; Ta -0.74 -1.10 3.20; Ta -1.63 3.06 0.26"}, "at_the_top": {"neighbours": {"N": {"count": 2, "shortest_Å": 2.11, "mean_Å": 2.48}, "Si": {"count": 4, "shortest_Å": 2.59, "mean_Å": 2.77}, "Ta": {"count": 5, "shortest_Å": 3.07, "mean_Å": 3.39}}, "charge_e": 1.67, "volume_Å³": 15.5, "moment_μB": 0.0, "atoms_near": "N 0.78 1.80 -0.80; Si -1.32 -0.78 2.09; Si 0.14 -2.62 -0.25; N 0.17 -0.93 -2.69; Si 0.49 1.24 2.58; Si -2.35 1.81 0.24; Ta 1.39 0.77 -2.63; Ta -0.05 3.06 0.78; Ta -2.38 -2.32 0.21; Ta 1.85 -2.13 -2.07; Si -2.80 -0.85 -1.95; N -0.67 1.66 -3.11"}, "moving_most_across_the_top": "the guest", "at_the_end": {"neighbours": {"N": {"count": 3, "shortest_Å": 2.24, "mean_Å": 2.43}, "Si": {"count": 4, "shortest_Å": 2.68, "mean_Å": 2.74}, "Ta": {"count": 9, "shortest_Å": 2.95, "mean_Å": 3.36}}, "charge_e": 1.7, "volume_Å³": 13.4, "moment_μB": 0.0}, "jump_Å": 2.72, "neighbours_left_behind": 9, "other_atoms_that_moved_over_1_Å": [], "band": [[0.0, 0.0], [0.2, 0.13], [0.6, 0.6], [1.1, 1.34], [1.7, 1.74], [2.1, 1.3], [2.6, 0.71], [2.7, 0.6]], "moved_with_spin": false, "rise_in_the_cell's_pressure_from_start_to_top_GPa": 0.61, "estimated_change_at_a_relaxed_volume_eV": {"barrier": -0.01}}}, {"hop": 3, "cell": 2, "between_sites_of": "Ta", "barrier_eV": {"r²SCAN": 0.88, "PBEsol": 0.99, "RPBE": 0.89}, "end_over_start_eV": {"r²SCAN": 0.39, "PBEsol": 0.34, "RPBE": 0.34}, "substitution_energy_eV": {"r²SCAN": -0.78, "PBEsol": -0.75, "RPBE": -0.74}, "binding_to_the_vacancy_eV": {"r²SCAN": 0.46, "PBEsol": 0.37, "RPBE": 0.4}, "activation_over_the_host's_own_atom_eV": {"r²SCAN": -0.97, "PBEsol": -0.85, "RPBE": -0.82}, "barrier_of_the_host's_own_atom_eV": {"r²SCAN": 1.39, "PBEsol": 1.46, "RPBE": 1.3}, "vacancy's_formation_energy_with_no_guest_eV": {"r²SCAN": 1.2, "PBEsol": 1.54, "RPBE": 0.99}, "log10_of_the_hop's_rate_per_s": {"100 °C": {"r²SCAN": 1.0, "PBEsol": -0.4, "RPBE": 0.9, "spread": 1.4}, "400 °C": {"r²SCAN": 6.6, "PBEsol": 5.8, "RPBE": 6.5, "spread": 0.8}}, "in_r²SCAN": {"with_no_vacancy": {"distance_from_the_site_Å": 0.0, "neighbours": {"N": {"count": 3, "shortest_Å": 2.21, "mean_Å": 2.23}, "Si": {"count": 3, "shortest_Å": 2.56, "mean_Å": 2.7}, "Ta": {"count": 8, "shortest_Å": 2.84, "mean_Å": 3.23}}, "charge_e": 1.68, "volume_Å³": 12.3, "moment_μB": 0.0}, "at_the_start": {"neighbours": {"N": {"count": 3, "shortest_Å": 2.09, "mean_Å": 2.22}, "Si": {"count": 3, "shortest_Å": 2.65, "mean_Å": 2.7}, "Ta": {"count": 9, "shortest_Å": 3.06, "mean_Å": 3.47}}, "charge_e": 1.86, "volume_Å³": 13.1, "moment_μB": 0.0, "atoms_near": "N 0.43 -1.98 -0.51; N 2.17 0.27 -0.53; N -1.28 1.55 1.17; Si 0.56 -0.44 2.56; Si -0.48 1.47 -2.16; Si -2.12 -0.31 -1.78; Ta 2.47 1.16 1.37; Ta 2.28 -1.57 -1.52; Ta 1.94 2.15 -1.58; N 1.61 2.86 0.46; Ta -3.14 0.75 0.79; Ta 0.20 2.79 2.12; Ta -0.84 -2.82 -1.94"}, "at_the_top": {"neighbours": {"N": {"count": 2, "shortest_Å": 2.07, "mean_Å": 2.25}, "Si": {"count": 4, "shortest_Å": 2.58, "mean_Å": 2.87}, "Ta": {"count": 6, "shortest_Å": 2.95, "mean_Å": 3.45}}, "charge_e": 1.76, "volume_Å³": 14.5, "moment_μB": 0.0, "atoms_near": "N 1.35 -1.12 -1.10; N -0.48 2.26 0.74; Si 1.42 0.40 2.11; Si -1.23 0.34 -2.41; Si 0.59 -2.01 2.07; Ta -2.40 1.66 0.43; N -1.50 -2.54 -1.05; Ta -0.01 -2.10 -2.48; Si 0.42 2.05 -2.49; N -3.22 -0.49 0.38; Ta 2.07 -2.72 -0.01; Ta -0.79 1.51 3.04; N 3.21 1.03 -1.12"}, "moving_most_across_the_top": "the guest", "at_the_end": {"neighbours": {"N": {"count": 3, "shortest_Å": 2.16, "mean_Å": 2.34}, "Si": {"count": 3, "shortest_Å": 2.75, "mean_Å": 2.81}, "Ta": {"count": 9, "shortest_Å": 3.03, "mean_Å": 3.38}}, "charge_e": 1.74, "volume_Å³": 13.8, "moment_μB": 0.0}, "jump_Å": 2.19, "neighbours_left_behind": 8, "other_atoms_that_moved_over_1_Å": [], "band": [[0.0, 0.0], [0.1, 0.19], [0.7, 0.83], [1.2, 0.88], [0.8], [2.0, 0.45], [2.2, 0.33]], "moved_with_spin": false, "rise_in_the_cell's_pressure_from_start_to_top_GPa": -0.15, "estimated_change_at_a_relaxed_volume_eV": {"barrier": 0.0}}}, {"hop": 4, "cell": 3, "between_sites_of": "Ta", "no_binding": "Beside the vacancy the guest led to an arrangement that is lower for the host's own atom too, and that gain would count as binding.", "doubts": ["Some of these results are doubtful; see the notes after them."], "barrier_eV": {"r²SCAN": 1.73, "PBEsol": 1.25, "RPBE": 1.48}, "end_over_start_eV": {"r²SCAN": 1.66}, "substitution_energy_eV": {"r²SCAN": -0.76, "PBEsol": -0.73, "RPBE": -0.73}, "barrier_of_the_host's_own_atom_eV": {"r²SCAN": 1.68, "PBEsol": 1.61, "RPBE": 1.57}, "log10_of_the_hop's_rate_per_s": {"100 °C": {"r²SCAN": -10.4, "PBEsol": -4.0, "RPBE": -7.1, "spread": 6.4}, "400 °C": {"r²SCAN": 0.2, "PBEsol": 3.8, "RPBE": 2.0, "spread": 3.6}}, "in_r²SCAN": {"with_no_vacancy": {"distance_from_the_site_Å": 0.0, "neighbours": {"N": {"count": 2, "shortest_Å": 2.14, "mean_Å": 2.28}, "Si": {"count": 4, "shortest_Å": 2.71, "mean_Å": 2.86}, "Ta": {"count": 10, "shortest_Å": 2.75, "mean_Å": 3.34}}, "charge_e": 1.43, "volume_Å³": 13.7, "moment_μB": 0.0}, "at_the_start": {"neighbours": {"N": {"count": 2, "shortest_Å": 2.09, "mean_Å": 2.1}, "Si": {"count": 4, "shortest_Å": 2.76, "mean_Å": 2.83}, "Ta": {"count": 8, "shortest_Å": 3.05, "mean_Å": 3.38}}, "charge_e": 1.8, "volume_Å³": 13.3, "moment_μB": 0.0, "atoms_near": "N -0.80 1.52 1.19; N 0.87 0.50 -1.85; Si -2.40 -1.36 -0.08; Si 1.72 -0.09 2.20; Si -1.73 -0.35 -2.26; Si -0.68 -2.73 0.70; N 1.79 2.37 0.30; Ta 1.88 -2.30 0.67; Ta -0.24 2.07 -2.48; Ta 2.82 -0.04 -1.64; Ta -1.71 0.61 2.71; Ta 0.82 2.37 2.29; N -0.73 3.31 -0.76; Ta -0.79 -2.86 -1.86; Ta -0.13 -1.90 3.04"}, "at_the_top": {"neighbours": {"N": {"count": 3, "shortest_Å": 2.19, "mean_Å": 2.42}, "Si": {"count": 3, "shortest_Å": 2.72, "mean_Å": 2.79}, "Ta": {"count": 9, "shortest_Å": 2.99, "mean_Å": 3.36}}, "charge_e": 1.63, "volume_Å³": 14.4, "moment_μB": 0.0, "atoms_near": "N 0.72 1.90 -0.81; N 0.06 0.99 1.99; Si -0.93 -2.54 -0.23; Si -2.46 1.20 -0.10; N 2.04 -0.81 -1.83; Si -0.19 -1.65 -2.37; Ta -0.09 -0.95 2.84; Ta 1.22 0.81 -2.62; Ta -0.12 2.82 1.02; Ta -2.05 0.17 -2.54; N 3.15 0.94 0.23; Ta 2.29 1.11 2.21; N -0.60 1.53 -3.14; Ta -2.19 1.25 2.49; Ta -3.31 -1.26 -0.10"}, "moving_most_across_the_top": "the guest", "at_the_end": {"neighbours": {"N": {"count": 2, "shortest_Å": 2.18, "mean_Å": 2.2}, "Si": {"count": 3, "shortest_Å": 2.64, "mean_Å": 2.76}, "Ta": {"count": 9, "shortest_Å": 2.98, "mean_Å": 3.34}}, "charge_e": 1.59, "volume_Å³": 14.5, "moment_μB": 0.0}, "jump_Å": 2.09, "neighbours_left_behind": 8, "other_atoms_that_moved_over_1_Å": ["N 1.3"], "band": [[0.0, 0.0], [0.1, 0.05], [0.4, 0.38], [0.5, 0.66], [0.7, 0.9], [1.0, 1.02], [1.2, 1.4], [1.5, 1.74], [1.9], [2.1, 1.9]], "moved_with_spin": false, "rise_in_the_cell's_pressure_from_start_to_top_GPa": -0.07, "estimated_change_at_a_relaxed_volume_eV": {"barrier": 0.0}}, "notes_on_the_results": {"doubts": ["The end lies under 0.05 eV below the top, on the band or in the single points, so the guest may fall straight back.", "At the start, a host atom lies over 1 Å from its place in the hop of the host's own atom."]}}], "run_times": ["r²SCAN relaxations and elastic bands in our DFT code, for a hop into a vacancy, 4 runs (109 atoms): 32 to 40 s each on one H200.", "searches for lower electronic states, and single points in r²SCAN, PBEsol and RPBE, in our DFT code, 7 runs (109 to 110 atoms): 40 to 133 s each on one H200.", "a search for paths on the learned potential PET-MAD-S 1.6, 4 runs (109 atoms): 112 to 795 s each on 4 vCPUs (AMD EPYC).", "r²SCAN relaxations and elastic bands in our DFT code, for a hop into a vacancy, 4 runs (109 atoms): 32 to 70 s each on one H100.", "searches for lower electronic states, and single points in r²SCAN, PBEsol and RPBE, in our DFT code, 8 runs (109 to 110 atoms): 40 to 124 s each on one H100.", "r²SCAN relaxations in our DFT code, of a guest on the host's site, 4 runs (110 atoms): 189 to 567 s each on 8 vCPUs (AMD EPYC, Intel Xeon).", "r²SCAN relaxation of an element's crystal in our DFT code, 2 runs (1 to 2 atoms): 11 to 12 s each on 8 vCPUs (AMD EPYC).", "PBEsol relaxation of an element's crystal in our DFT code, 2 runs (1 to 2 atoms): 8 s each on 8 vCPUs (AMD EPYC).", "RPBE relaxation of an element's crystal in our DFT code, 2 runs (1 to 2 atoms): 9 s each on 8 vCPUs (AMD EPYC)."]}